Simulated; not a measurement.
{"formula": "NdTiO3", "space_group": "Pnma", "property": "Bader charges", "method": {"name": "r²SCAN+U (U = 1.4 eV on Ti), with Bader's analysis of the density", "program": "our DFT code", "known_error": "In our tests on ten compounds of lanthanides with 4f in the core, our DFT code's charge on the lanthanide was 0.03 to 0.08 e higher than VASP's, and no other element's differed by more."}, "notes": ["A Bader charge is not an oxidation state: in a salt it's usually smaller, and in an alloy it also counts how the atoms share the space.", "Our own script averages the atoms' charges, and gives any maximum of the density on a bond between two like atoms of a non-metal or metalloid to those atoms.", "The remaining notes are on the crystal's structure and ground state.", "Nd is calculated as trivalent, with its 4f electrons held in the core, so their moment and levels are left out. Its PAW file is pslibrary's, regenerated with an added f projector that was set by agreement with VASP.", "r²SCAN+U can choose the wrong magnetic order, or give one to a crystal that really has none.", "A U can give moments to a compound with one d electron that really has none, as it does the metal SrVO₃, and VO₂, whose ions really pair."], "caution": "The crystal's structure or ground state is in some doubt; see the notes after the results.", "structure": {"cell": {"a": 5.772, "b": 7.78, "c": 5.498}, "sites": [["Nd", "4c", 0.0661, 0.25, 0.4818], ["Ti", "4a", 0, 0, 0], ["O", "4c", 0.4742, 0.25, 0.6012], ["O", "8d", 0.1971, 0.5486, 0.7007]], "relaxed_in": "r²SCAN+U (U = 1.4 eV on Ti)", "starting_structure": "a calculated one from the Materials Project"}, "values": {"mean_charges_e": {"Nd": 2.18, "Ti": 2.04, "O": -1.41}, "mean_basin_volumes_Å3": {"Nd": 15.9, "Ti": 7.8, "O": 12.7}}, "ground_state": {"method": "r²SCAN+U", "program": "our DFT code", "energy_above_hull_meV_per_atom": 0, "magnetic_order_without_4f_moments": "ferromagnetic"}, "notes_on_the_results": {"notes": ["The remaining notes are on the crystal's structure and ground state.", "The lowest calculated mixture of competing phases rests on the fitted energy of Ti, with which that metal's compounds are usually off by 0.1 eV for each of its atoms, and seldom by over 0.3. Alloys and other metal-rich compounds of Ti are left out in r²SCAN+U, and one of them might lower the mixture."]}, "run_times": {"this_property": ["Our DFT code, r²SCAN+U single point with Bader charges (20 atoms, 160 k-points, spin-polarised): 33 s on 16 vCPUs (AMD EPYC)."]}}